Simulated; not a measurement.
{"subject": "A step of wet etching: the Ge–Ge bond of Ge(GeH₃)(OH)₂–GeH₃, attacked in water by F⁻, with 2 further water molecules", "context": "The cluster is a free molecule that stands for one site of germanium, with no lattice to hold it. The etchant is met in ammonium fluoride and buffered HF. Clusters and etchants are crossed systematically, so this needn't be a workable etch, and one step's rate isn't a film's etch rate.", "cluster_smiles": "[OH][Ge:1]([OH])([GeH3])[GeH3:2]", "etchant_smiles": "[F-:3]", "numbered_atoms": "1 is the centre, 2 leaves it, and 3 or an atom like it attacks. Protons on N, O, S and halogens are free to move, so the names are of the starting forms.", "total_charge": -1, "method": {"search": "A learned potential (OrbMol-v2), with a correction for the solvent that we fitted to DFT, searched at random for the complexes, intermediates and saddles, with protons passing directly or by way of the other molecules. It kept only paths on which the named etchant breaks the named bond, though a water may bind the centre too, and which leave the cluster's other bonds whole. So an attack by another of the molecules, on another bond or on a capping group may be faster. Most of that search ran on a quicker network that we taught to copy the potential, which then refined the lowest. All structures are closed shells, so no path by way of radicals, or of the solid's own electrons and holes, was searched.", "structures_and_vibrations": "B3LYP-D4 in PySCF, in a C-PCM continuum of water with SMD's radii (but at least 2 Å for metals), then converged the lowest candidates, followed each saddle downhill to both its ends by relaxations in short steps, and gave the vibrations, by differences of its forces. Its basis is def2-SVP on H to F, and def2-TZVP on heavier atoms without the main groups' f functions, with diffuse functions on N, chalcogens and halogens. Every structure, vibration and energy here is from DFT or beyond. ", "energies": "Final energies are single points by PySCF, in the def2-TZVPD basis with density fitting, in SMD's continuum of water at 25 °C, with SMD18's radii for Br and I and at least 2 Å for each metal. Elements past Kr have def2's scalar-relativistic core potentials, and there is no other relativity, no spin–orbit coupling and no counterpoise correction. The second continuum is C-PCM, with 1.2 times the van der Waals radii (1.32 Å for H, and at least 2.4 Å for metals) and no surface tensions. The values in a vacuum are on the same structures. There most ions with two or more negative charges don't bind their last electrons, which only the basis holds in. CCSD(T) is a composite estimate of its basis limit in a vacuum, with ωB97M-V's solvation energy added: Hartree–Fock in quadruple zeta, MP2's correlation extrapolated from triple and quadruple zeta (both by PySCF), and Psi4's DLPNO-CCSD(T) less its local MP2 in triple zeta, with its normal cut-offs, but for a tight one on pairs and looser ones on triples. The bases are jun-cc-pV(n+d)Z for H, B to F and Al to Cl, cc-pwCVnZ for the d block, and aug-cc-pwCVnZ less its highest diffuse shell for the heavier p block, with core potentials from Cu on. The d block's outer cores and the heavier p block's d shells are correlated, and other cores are frozen. On 14 small reactions of ours, the local approximation was 0.014 eV (0.6% of their mean size) from canonical CCSD(T) on average, and at most 0.04 eV (3%), and bound every complex a little too weakly.", "charges_and_bond_orders": "Charges, Wiberg's bond orders (both in intrinsic atomic orbitals) and frontier levels are ωB97M-V's in SMD. Atoms are numbered by their lines in that point's own structure, and angles are in degrees.", "free_energies": "A free energy adds to each method's energy the zero-point and thermal terms of a rigid rotor and harmonic oscillator, with Grimme's free-rotor entropy for soft modes, at 1 mol/L. Each state is the lowest arrangement that was found for it, with no symmetry number or entropy of conformers, so values are for one bond. Changes of conformer and of hydrogen bonds, the moves of protons away from an intermediate's centre or within the reactants' and products' complexes, and a metal's uptake of water are all taken to be fast.", "barriers_and_rates": "The barrier is the largest rise in free energy along the path, from the separate reactants, their complex, or any intermediate that is reached before that rise's top. B3LYP-D4, with estimated thermal terms, judges which minima off the path are so reached. But where such a minimum seemed deep enough to raise the barrier, and its way in lay within about 30 kJ/mol of that top, ωB97M-V at 25 °C settles it for all methods. Every method's barrier is along the path that is lowest by ωB97M-V, which needn't be its own lowest. Rates are Eyring's, with no tunnelling or recrossing. The continuum is that of pure water at 25 °C at every temperature, which is a rough stand-in for a hot or concentrated bath, and its own entropy is counted in the energy. Bringing molecules together costs a gas's entropy here, so a barrier from the separate reactants probably grows too fast with temperature, by roughly 15 kJ/mol in 100 K, and these rates give no reliable activation energy."}, "known_errors": "These calculations missed their check against measurements, in every method. On 31 measured rates of molecules in water, ωB97M-V's barriers are 13 kJ/mol (17%) off on average, which is over a hundredfold in rate. It orders 49 of 53 clearly different pairs of molecules' rates rightly, but its differences are about as far off as the measured ones are large. Against 19 etch rates of Si, Ge and their compounds, each taken as one site's barrier, it's 27 kJ/mol (30%) off, and orders only 16 of 21 clear pairs rightly, so it doesn't predict selectivities. Its 22 activation energies are 30 kJ/mol (51%) too low on average. No molecule tested an oxidation, fluoride's attack on Si, or any bond of Si or Ge but Si–O, and nothing tested HfO₂, ZrO₂, a low-k film or any III–V compound but AlN. For bonds of Ge, ωB97M-V rightly makes SiGe slower than Si in TMAH, but with a barrier 40 kJ/mol (46%) too high. That of Ge in H₂O₂ is 57 (83%) too high, which wrongly makes it slower than Si there, though it really etches far faster. In our own tests, three new searches in place of the one, with an earlier and less thorough way of following them up, moved 102 barriers by 4 kJ/mol (6%) on average, 13 of them by over 10, and by at most 26. Converging and vibrating the structures again in a triple-zeta basis on every atom moved 21 smaller cases' barriers by 1.2 kJ/mol (1.4%) on average, and by at most 4. The forces leave out the grid's response. Adding it, on a finer grid, moved 34 structures' free energies by 0.3 kJ/mol on average (0.4% of a typical barrier), and by at most 3.", "separate_reactants": {"about": "The zero of every level is the cluster alone at 1 mol/L, and the etchant together with its waters at 1 mol/L, each in the continuum.", "cluster": {"centre": "Ge2", "centre's_charge": 0.92, "centre's_neighbours": [{"atoms": "Ge2–Ge5", "group": "GeH₃, which leaves", "length_ang": 2.448, "bond_order": 0.93, "charge": 0.25}, {"atoms": "Ge2–O1", "group": "OH", "length_ang": 1.833, "bond_order": 0.74, "charge": -0.89, "hydrogen_bonds_accepted": 0, "angle_from_the_leaving_atom": 109}, {"atoms": "Ge2–O3", "group": "OH", "length_ang": 1.833, "bond_order": 0.74, "charge": -0.89, "hydrogen_bonds_accepted": 0, "angle_from_the_leaving_atom": 109}, {"atoms": "Ge2–Ge4", "group": "GeH₃", "length_ang": 2.439, "bond_order": 0.95, "charge": 0.28, "angle_from_the_leaving_atom": 123}], "highest_filled_eV": -9.224, "lowest_empty_eV": 0.907}, "etchant_with_its_waters": {"molecules": "F⁻ + 2 H₂O", "highest_filled_eV": -10.877, "imaginary_modes_counted_as_real_per_cm": ["32i"]}}, "mechanism": "associative: the centre takes a new group, and the bond breaks afterwards", "lowest_path_found": [{"point": "the reactants' complex", "molecules": "Ge₃H₈O₂ + F⁻ + 2 H₂O", "free_energy_at_25_C_kJ_per_mol": {"ωB97M-V": 12.6, "PBE0-D3(BJ)": 10.2, "r²SCAN-D4": 5.4, "LC-ωPBE-D3(BJ)": 15.8, "ωB97M-V in C-PCM": 9.3}, "energy_without_thermal_terms_by_ωB97M-V_kJ_per_mol": -50.6, "centre": "Ge2", "centre's_charge": 0.92, "centre's_neighbours": [{"atoms": "Ge2–Ge5", "group": "GeH₃, which leaves", "length_ang": 2.453, "bond_order": 0.92, "charge": 0.22}, {"atoms": "Ge2–O1", "group": "OH", "length_ang": 1.817, "bond_order": 0.77, "charge": -0.92, "hydrogen_bonds_accepted": 0, "angle_from_the_leaving_atom": 110}, {"atoms": "Ge2–O3", "group": "OH", "length_ang": 1.826, "bond_order": 0.75, "charge": -0.92, "hydrogen_bonds_accepted": 0, "angle_from_the_leaving_atom": 108}, {"atoms": "Ge2–Ge4", "group": "GeH₃", "length_ang": 2.438, "bond_order": 0.95, "charge": 0.27, "angle_from_the_leaving_atom": 119}]}, {"point": "saddle 1", "what": "Between the two ends of its descents, Ge2–F6 forms.", "unstable_mode_per_cm": "63i", "that_mode_mostly_changes": ["Ge2–F6"], "free_energy_at_25_C_kJ_per_mol": {"ωB97M-V": 34.9, "PBE0-D3(BJ)": 38.8, "r²SCAN-D4": 32.4, "LC-ωPBE-D3(BJ)": 38.8, "ωB97M-V in C-PCM": 31.7}, "energy_without_thermal_terms_by_ωB97M-V_kJ_per_mol": -23.4, "centre": "Ge2", "centre's_charge": 0.94, "centre's_neighbours": [{"atoms": "Ge2–Ge5", "group": "GeH₃, which leaves", "length_ang": 2.444, "bond_order": 0.92, "charge": 0.24}, {"atoms": "Ge2–O1", "group": "OH", "length_ang": 1.858, "bond_order": 0.68, "charge": -0.86, "hydrogen_bonds_accepted": 1, "angle_from_the_leaving_atom": 107}, {"atoms": "Ge2–O3", "group": "OH", "length_ang": 1.824, "bond_order": 0.73, "charge": -0.91, "hydrogen_bonds_accepted": 0, "angle_from_the_leaving_atom": 112}, {"atoms": "Ge2–Ge4", "group": "GeH₃", "length_ang": 2.443, "bond_order": 0.93, "charge": 0.25, "angle_from_the_leaving_atom": 121}, {"atoms": "Ge2–F6", "group": "F", "length_ang": 2.694, "bond_order": 0.09, "charge": -0.76, "hydrogen_bonds_accepted": 2, "angle_from_the_leaving_atom": 79}]}, {"point": "intermediate 1", "what": "an adduct", "molecules": "Ge₃H₈O₂F⁻ + 2 H₂O", "free_energy_at_25_C_kJ_per_mol": {"ωB97M-V": 31.9, "PBE0-D3(BJ)": 37.4, "r²SCAN-D4": 27.4, "LC-ωPBE-D3(BJ)": 41.2, "ωB97M-V in C-PCM": 17.3}, "energy_without_thermal_terms_by_ωB97M-V_kJ_per_mol": -33.6, "centre": "Ge2", "centre's_charge": 0.97, "centre's_neighbours": [{"atoms": "Ge2–Ge5", "group": "GeH₃, which leaves", "length_ang": 2.439, "bond_order": 0.92, "charge": 0.23}, {"atoms": "Ge2–O1", "group": "OH", "length_ang": 1.854, "bond_order": 0.67, "charge": -0.86, "hydrogen_bonds_accepted": 1, "angle_from_the_leaving_atom": 117}, {"atoms": "Ge2–O3", "group": "OH", "length_ang": 1.942, "bond_order": 0.55, "charge": -0.89, "hydrogen_bonds_accepted": 1, "angle_from_the_leaving_atom": 94}, {"atoms": "Ge2–Ge4", "group": "GeH₃", "length_ang": 2.442, "bond_order": 0.92, "charge": 0.24, "angle_from_the_leaving_atom": 126}, {"atoms": "Ge2–F6", "group": "F", "length_ang": 2.053, "bond_order": 0.32, "charge": -0.73, "hydrogen_bonds_accepted": 0, "angle_from_the_leaving_atom": 86}]}, {"point": "saddle 2", "what": "Between the two ends of its descents, Ge2–Ge5 breaks.", "unstable_mode_per_cm": "46i", "that_mode_mostly_changes": ["Ge2–Ge5"], "free_energy_at_25_C_kJ_per_mol": {"ωB97M-V": 87.7, "PBE0-D3(BJ)": 92.8, "r²SCAN-D4": 84.3, "LC-ωPBE-D3(BJ)": 112.4, "ωB97M-V in C-PCM": 73.0}, "energy_without_thermal_terms_by_ωB97M-V_kJ_per_mol": 27.0, "centre": "Ge2", "centre's_charge": 1.35, "centre's_neighbours": [{"atoms": "Ge2–Ge5", "group": "GeH₃, which leaves", "length_ang": 3.538, "bond_order": 0.1, "charge": -0.39}, {"atoms": "Ge2–O1", "group": "OH", "length_ang": 1.813, "bond_order": 0.72, "charge": -0.84, "hydrogen_bonds_accepted": 1, "angle_from_the_leaving_atom": 71}, {"atoms": "Ge2–O3", "group": "OH", "length_ang": 1.785, "bond_order": 0.8, "charge": -0.89, "hydrogen_bonds_accepted": 0, "angle_from_the_leaving_atom": 82}, {"atoms": "Ge2–Ge4", "group": "GeH₃", "length_ang": 2.436, "bond_order": 0.91, "charge": 0.29, "angle_from_the_leaving_atom": 83}, {"atoms": "Ge2–F6", "group": "F", "length_ang": 1.808, "bond_order": 0.57, "charge": -0.61, "hydrogen_bonds_accepted": 0, "angle_from_the_leaving_atom": 167}]}, {"point": "intermediate 2", "what": "an intermediate with the bond broken and a new group on the centre", "molecules": "Ge₂H₅O₂F + GeH₃⁻ + 2 H₂O", "free_energy_at_25_C_kJ_per_mol": {"ωB97M-V": 78.6, "PBE0-D3(BJ)": 83.0, "r²SCAN-D4": 73.8, "LC-ωPBE-D3(BJ)": 101.1, "ωB97M-V in C-PCM": 64.0}, "energy_without_thermal_terms_by_ωB97M-V_kJ_per_mol": 27.9, "centre": "Ge2", "centre's_charge": 1.37, "centre's_neighbours": [{"atoms": "Ge2–Ge5", "group": "GeH₃, which leaves", "length_ang": 4.178, "bond_order": 0, "charge": -0.4}, {"atoms": "Ge2–O1", "group": "OH", "length_ang": 1.796, "bond_order": 0.76, "charge": -0.85, "hydrogen_bonds_accepted": 1, "angle_from_the_leaving_atom": 50}, {"atoms": "Ge2–O3", "group": "OH", "length_ang": 1.779, "bond_order": 0.83, "charge": -0.89, "hydrogen_bonds_accepted": 0, "angle_from_the_leaving_atom": 151}, {"atoms": "Ge2–Ge4", "group": "GeH₃", "length_ang": 2.435, "bond_order": 0.92, "charge": 0.3, "angle_from_the_leaving_atom": 73}, {"atoms": "Ge2–F6", "group": "F", "length_ang": 1.807, "bond_order": 0.57, "charge": -0.61, "hydrogen_bonds_accepted": 0, "angle_from_the_leaving_atom": 98}], "imaginary_modes_counted_as_real_per_cm": ["32i", "20i"]}, {"point": "saddle 3", "what": "Between the two ends of its descents, H9 moves from O1 to Ge5.", "unstable_mode_per_cm": "1392i", "that_mode_mostly_changes": ["O1–H9", "Ge5–H9"], "free_energy_at_25_C_kJ_per_mol": {"ωB97M-V": 106.6, "PBE0-D3(BJ)": 103.0, "r²SCAN-D4": 86.7, "LC-ωPBE-D3(BJ)": 119.0, "ωB97M-V in C-PCM": 89.3}, "energy_without_thermal_terms_by_ωB97M-V_kJ_per_mol": 62.0, "centre": "Ge2", "centre's_charge": 1.36, "centre's_neighbours": [{"atoms": "Ge2–Ge5", "group": "GeH₄, which leaves", "length_ang": 4.112, "bond_order": 0, "charge": -0.08}, {"atoms": "Ge2–O1", "group": "O", "length_ang": 1.753, "bond_order": 0.91, "charge": -0.94, "hydrogen_bonds_accepted": 2, "angle_from_the_leaving_atom": 44}, {"atoms": "Ge2–O3", "group": "OH", "length_ang": 1.795, "bond_order": 0.79, "charge": -0.9, "hydrogen_bonds_accepted": 0, "angle_from_the_leaving_atom": 143}, {"atoms": "Ge2–Ge4", "group": "GeH₃", "length_ang": 2.433, "bond_order": 0.92, "charge": 0.26, "angle_from_the_leaving_atom": 76}, {"atoms": "Ge2–F6", "group": "F", "length_ang": 1.821, "bond_order": 0.55, "charge": -0.62, "hydrogen_bonds_accepted": 0, "angle_from_the_leaving_atom": 111}], "other_changing_bonds": [{"atoms": "O1–H9", "length_ang": 1.298, "bond_order": 0.34}, {"atoms": "Ge5–H9", "length_ang": 1.798, "bond_order": 0.6}]}, {"point": "the products' complex", "molecules": "Ge₂H₆O₃F⁻ + GeH₄ + H₂O", "free_energy_at_25_C_kJ_per_mol": {"ωB97M-V": 2.9, "PBE0-D3(BJ)": 23.8, "r²SCAN-D4": 3.7, "LC-ωPBE-D3(BJ)": 12.6, "ωB97M-V in C-PCM": 0.5}, "energy_without_thermal_terms_by_ωB97M-V_kJ_per_mol": -47.3, "centre": "Ge2", "centre's_charge": 1.37, "centre's_neighbours": [{"atoms": "Ge2–Ge5", "group": "GeH₄, which leaves", "length_ang": 4.299, "bond_order": 0, "charge": 0.39}, {"atoms": "Ge2–O1", "group": "OH", "length_ang": 1.826, "bond_order": 0.7, "charge": -0.9, "hydrogen_bonds_accepted": 0}, {"atoms": "Ge2–O3", "group": "OH", "length_ang": 1.819, "bond_order": 0.71, "charge": -0.89, "hydrogen_bonds_accepted": 0}, {"atoms": "Ge2–Ge4", "group": "GeH₃", "length_ang": 2.435, "bond_order": 0.89, "charge": 0.21}, {"atoms": "Ge2–F6", "group": "F", "length_ang": 2.097, "bond_order": 0.3, "charge": -0.68, "hydrogen_bonds_accepted": 1}, {"atoms": "Ge2–O7", "group": "OH", "length_ang": 1.872, "bond_order": 0.62, "charge": -0.94, "hydrogen_bonds_accepted": 0}]}], "barrier": {"at_25_C_kJ_per_mol": {"ωB97M-V": 106.6, "PBE0-D3(BJ)": 103.0, "r²SCAN-D4": 86.7, "LC-ωPBE-D3(BJ)": 119.0, "ωB97M-V in C-PCM": 89.3}, "range_over_the_methods_kJ_per_mol": 32.3, "that_range_as_percent_of_ωB97M-V's_barrier": 30, "by_ωB97M-V_it_runs": "from the separate reactants to saddle 3", "its_parts_by_ωB97M-V_kJ_per_mol": {"energy_in_a_vacuum": -63.3, "the_continuum": 125.2, "zero_point_energy": -7.1, "thermal_enthalpy": -1.3, "minus_T_times_entropy": 53.0}, "the_same_rise_by_the_structures'_B3LYP-D4_kJ_per_mol": 113.5}, "rates": [{"celsius": 25, "barrier_by_ωB97M-V_kJ_per_mol": 106.6, "log10_of_the_rate_per_second_with_1_mol_per_L_of_etchant": {"ωB97M-V": -5.9, "PBE0-D3(BJ)": -5.3, "r²SCAN-D4": -2.4, "LC-ωPBE-D3(BJ)": -8.0, "ωB97M-V in C-PCM": -2.8}, "log10_of_the_dilute_rate_constant_from_the_separate_reactants_by_ωB97M-V_L_per_mol_s": -5.9}, {"celsius": 80, "barrier_by_ωB97M-V_kJ_per_mol": 116.6, "log10_of_the_rate_per_second_with_1_mol_per_L_of_etchant": {"ωB97M-V": -4.4, "PBE0-D3(BJ)": -3.8, "r²SCAN-D4": -1.4, "LC-ωPBE-D3(BJ)": -6.2, "ωB97M-V in C-PCM": -1.8}}], "another_path": {"mechanism": "direct: no adduct of the new group was found to lie on the path", "points": ["the reactants' complex", {"point": "saddle 4", "what": "Between the two ends of its descents, Ge2–F6 forms and Ge2–Ge5 breaks.", "unstable_mode_per_cm": "46i", "that_mode_mostly_changes": ["Ge2–Ge5"], "free_energy_at_25_C_kJ_per_mol": {"ωB97M-V": 87.5, "PBE0-D3(BJ)": 94.7, "r²SCAN-D4": 84.9, "LC-ωPBE-D3(BJ)": 111.8, "ωB97M-V in C-PCM": 76.7}, "energy_without_thermal_terms_by_ωB97M-V_kJ_per_mol": 31.2, "centre": "Ge2", "centre's_charge": 1.36, "centre's_neighbours": [{"atoms": "Ge2–Ge5", "group": "GeH₃, which leaves", "length_ang": 3.586, "bond_order": 0.09, "charge": -0.41}, {"atoms": "Ge2–O1", "group": "OH", "length_ang": 1.789, "bond_order": 0.78, "charge": -0.9, "hydrogen_bonds_accepted": 0, "angle_from_the_leaving_atom": 89}, {"atoms": "Ge2–O3", "group": "OH", "length_ang": 1.793, "bond_order": 0.78, "charge": -0.88, "hydrogen_bonds_accepted": 0, "angle_from_the_leaving_atom": 70}, {"atoms": "Ge2–Ge4", "group": "GeH₃", "length_ang": 2.437, "bond_order": 0.9, "charge": 0.27, "angle_from_the_leaving_atom": 78}, {"atoms": "Ge2–F6", "group": "F", "length_ang": 1.829, "bond_order": 0.54, "charge": -0.59, "hydrogen_bonds_accepted": 1, "angle_from_the_leaving_atom": 166}], "other_imaginary_modes_counted_as_real_per_cm": ["65i"]}, "intermediate 2", "saddle 3", "the products' complex"], "barrier_at_25_C_kJ_per_mol": {"ωB97M-V": 106.6, "PBE0-D3(BJ)": 103.0, "r²SCAN-D4": 86.7, "LC-ωPBE-D3(BJ)": 119.0, "ωB97M-V in C-PCM": 89.3}}, "net_reaction": {"about": "That bond's reaction with the neutral reagent, between separate molecules in the continuum with no explicit water, each at 1 mol/L but for water, which is pure. Against eight measured equilibria, ωB97M-V's net reactions are 28 kJ/mol (109%) too favourable for the four in which HF replaces a borate's OH, and 6 (47%) off on average for the rest. Against the NBS tables (Wagman et al., J. Phys. Chem. Ref. Data 11, Suppl. 2, 1982), ωB97M-V in SMD hydrates a lone HF 14 kJ/mol (43%) too weakly, and a water 4 kJ/mol (16%) too strongly, which by itself makes the side with HF too high.", "smiles": "F + [OH][Ge]([OH])([GeH3])[GeH3] >> [GeH4] + [OH][Ge]([OH])([F])[GeH3]", "free_energy_at_25_C_kJ_per_mol": {"ωB97M-V": -57.6, "PBE0-D3(BJ)": -43.6, "r²SCAN-D4": -58.6, "LC-ωPBE-D3(BJ)": -52.6, "CCSD(T)": -48.6, "ωB97M-V in C-PCM": -55.9}, "energy_without_thermal_terms_by_ωB97M-V_kJ_per_mol": -48.8}, "other_saddles_or_held_points": {"about": "These are the structures' own B3LYP-D4 energies, with no thermal terms, above the reactants' complex. None is on the paths above.", "list": [{"between": ["the reactants' complex", "an adduct"], "is_a_saddle": true, "energy_kJ_per_mol": 83.8, "changing_bonds_ang": ["Ge–O 2.26", "F–H 1.07", "O–H 1.30", "O–H 1.12", "O–H 1.32"]}, {"between": ["the products' complex", "an intermediate with the bond broken and a new group on the centre"], "is_a_saddle": true, "energy_kJ_per_mol": 127.9, "changing_bonds_ang": ["Ge–H 1.86", "O–H 1.24"]}, {"between": ["an adduct", "a side reaction's product"], "is_a_saddle": true, "energy_kJ_per_mol": 136.5, "changing_bonds_ang": ["Ge–Ge 3.28"]}]}, "starts_in_the_search": 9184, "series": ["Ge–GeH₃, with OH or GeH₃ on the centre, in which what changes is the number of GeH₃ groups on the centre", "Ge(GeH₃)–GeH₃, with H or OH on the centre, in which what changes is the number of OH groups on the centre", "Ge(GeH₃)–GeH₃, with OH or F on the centre, in which what changes is the number of F groups on the centre", "M(OH)₂ with two M′H₃ groups, one of which leaves, in which what changes is the elements M and M′", "Ge(GeH₃)(OH)₂–GeH₃ with each etchant"], "structures_ang": {"the separate cluster": ["O -1.349 -1.132 1.211", "Ge -0.415 0.057 0.174", "O -1.645 1.314 -0.341", "Ge 1.050 1.229 1.732", "Ge 0.430 -1.097 -1.813", "H -1.805 -1.797 0.670", "H -2.152 1.022 -1.116", "H 0.211 1.858 2.860", "H 2.054 0.228 2.332", "H 1.812 2.332 0.977", "H 1.154 -0.086 -2.721", "H 1.410 -2.206 -1.389", "H -0.755 -1.722 -2.577"], "the reactants' complex": ["O -0.042 1.616 0.677", "Ge 1.106 0.370 0.021", "O 1.494 -0.740 1.418", "Ge 3.176 1.540 -0.517", "Ge -0.009 -0.942 -1.725", "F -2.231 0.358 1.298", "O -3.630 0.219 -0.883", "O -1.002 -1.758 2.101", "H -0.911 1.182 0.913", "H 0.662 -1.184 1.713", "H 2.922 2.531 -1.668", "H 3.687 2.313 0.716", "H 4.245 0.523 -0.957", "H -0.884 -0.023 -2.603", "H 1.045 -1.622 -2.623", "H -0.903 -2.030 -1.099", "H -3.078 0.264 -0.052", "H -2.984 0.157 -1.602", "H -1.521 -0.947 1.817", "H -1.141 -1.827 3.056"], "saddle 1": ["O -1.046 2.231 -0.348", "Ge -0.694 0.418 -0.553", "O -1.967 0.008 -1.794", "Ge 1.567 0.458 -1.479", "Ge -1.141 -0.636 1.606", "F -0.694 -2.183 -1.251", "O 0.849 3.004 1.524", "O 1.408 -3.152 -0.189", "H -1.914 2.380 0.059", "H -1.801 -0.957 -1.897", "H 2.579 0.004 -0.411", "H 1.664 -0.477 -2.698", "H 1.920 1.894 -1.918", "H -2.399 -1.522 1.523", "H 0.059 -1.504 2.031", "H -1.365 0.445 2.686", "H 0.155 2.782 0.858", "H 0.780 2.294 2.180", "H 0.575 -2.767 -0.604", "H 1.465 -2.719 0.675"], "intermediate 1": ["O 1.450 -0.267 1.159", "Ge -0.309 0.162 0.759", "O -0.447 -1.405 -0.380", "Ge -1.945 -0.479 2.454", "Ge -0.665 1.745 -1.063", "F 0.061 1.807 1.931", "O 3.002 -0.212 -1.144", "O 0.902 -1.309 -2.674", "H 1.763 0.414 1.775", "H -0.321 -2.226 0.120", "H -2.595 -1.850 2.162", "H -3.073 0.573 2.534", "H -1.273 -0.551 3.844", "H 0.634 2.536 -1.328", "H -1.760 2.762 -0.673", "H -1.093 1.069 -2.384", "H 2.344 -0.566 -1.782", "H 2.504 -0.208 -0.293", "H 0.371 -1.372 -1.826", "H 0.450 -0.625 -3.191"], "saddle 2": ["O 0.055 1.529 -0.564", "Ge 0.374 -0.007 -1.473", "O 1.472 -1.085 -0.568", "Ge -1.418 -1.058 -2.746", "Ge -1.754 -0.717 1.263", "F 1.532 0.717 -2.658", "O 2.082 2.315 1.119", "O 1.849 -0.284 2.021", "H -0.651 1.288 0.079", "H 1.626 -0.796 0.370", "H -0.961 -1.186 -4.209", "H -2.641 -0.140 -2.624", "H -1.678 -2.432 -2.119", "H -3.129 -0.521 2.057", "H -0.854 -0.786 2.596", "H -1.891 -2.304 1.133", "H 1.355 2.132 0.475", "H 1.751 3.035 1.678", "H 0.929 -0.382 2.331", "H 1.951 0.682 1.839"], "intermediate 2": ["O 0.179 -0.827 -0.047", "Ge 0.057 0.790 0.724", "O 1.153 0.758 2.125", "Ge -2.163 1.691 1.158", "Ge -2.549 -1.108 -1.932", "F 0.929 1.839 -0.462", "O 3.574 -0.330 1.511", "O 2.694 -1.591 -0.752", "H -0.606 -0.984 -0.661", "H 2.045 0.368 1.913", "H -2.751 2.084 -0.201", "H -2.975 0.576 1.827", "H -1.997 2.906 2.082", "H -3.956 -1.090 -1.170", "H -2.930 0.085 -2.928", "H -2.968 -2.271 -2.951", "H 4.209 0.366 1.282", "H 3.361 -0.778 0.653", "H 2.942 -1.146 -1.577", "H 1.751 -1.335 -0.595"], "saddle 3": ["O 0.206 -0.493 -0.407", "Ge 0.082 0.905 0.644", "O 1.096 0.712 2.113", "Ge -2.133 1.763 1.175", "Ge -2.441 -1.146 -1.873", "F 0.976 2.214 -0.251", "O 3.497 -0.509 1.533", "O 2.560 -1.643 -0.758", "H -0.895 -0.777 -1.032", "H 1.967 0.281 1.915", "H -2.806 2.154 -0.149", "H -2.924 0.648 1.874", "H -1.987 2.985 2.093", "H -3.698 -1.402 -0.962", "H -3.010 -0.035 -2.831", "H -2.515 -2.402 -2.819", "H 4.165 0.160 1.317", "H 3.259 -0.926 0.665", "H 2.946 -1.279 -1.569", "H 1.657 -1.210 -0.678"], "the products' complex": ["O 2.296 1.760 -1.676", "Ge 1.141 0.592 -0.877", "O -0.403 0.356 -1.809", "Ge 1.407 0.074 1.487", "Ge -1.794 -2.388 0.120", "F 0.215 2.339 -0.179", "O 1.864 -0.907 -1.737", "O -2.161 2.032 0.923", "H 2.060 2.654 -1.382", "H -1.020 1.063 -1.565", "H 2.117 -1.280 1.682", "H 2.258 1.182 2.141", "H 0.034 0.029 2.178", "H -0.266 -2.406 0.275", "H -2.169 -2.525 -1.365", "H -2.357 -1.068 0.674", "H -1.261 2.149 0.526", "H -2.403 -3.562 0.909", "H 2.703 -1.163 -1.326", "H -2.263 1.071 0.999"], "saddle 4": ["O -1.494 0.860 0.554", "Ge -0.721 0.026 -0.827", "O -1.248 0.894 -2.304", "Ge 1.511 -0.900 -0.519", "Ge 1.342 2.917 -1.319", "F -1.830 -1.414 -1.032", "O -0.725 -0.699 2.689", "O -1.581 -2.928 1.299", "H -1.229 0.406 1.394", "H -0.609 1.642 -2.384", "H 2.230 -0.003 0.496", "H 2.208 -0.882 -1.885", "H 1.354 -2.333 0.014", "H 1.535 3.301 0.222", "H 2.902 2.708 -1.602", "H 1.314 4.434 -1.831", "H 0.243 -0.733 2.725", "H -0.994 -1.546 2.256", "H -1.770 -2.504 0.438", "H -2.439 -3.246 1.617"]}, "run_times": ["search by a learned potential (OrbMol-v2) plus a model of solvation, 2 runs (13 to 20 atoms): 85 to 1,436 s each on 16 vCPUs (AMD EPYC, Intel Xeon).", "convergence of saddles, with the descents to their ends, by B3LYP-D4 in C-PCM water, in PySCF, 9 runs (20 atoms): 365 to 1,139 s each on 8 vCPUs (AMD EPYC, Intel Xeon).", "relaxation of the lowest candidates by B3LYP-D4 in C-PCM water, in PySCF, 5 runs (20 atoms): 35 to 476 s each on 8 vCPUs (AMD EPYC, Intel Xeon).", "vibrations by B3LYP-D4 in C-PCM water, in PySCF, 9 runs (13 to 20 atoms): 180 to 549 s each on 16 vCPUs (AMD EPYC, Intel Xeon).", "def2-TZVPD single points in PySCF, in four functionals in SMD water, and in ωB97M-V also in C-PCM and a vacuum, 15 runs (2 to 20 atoms): 11 to 708 s each on 4 vCPUs (AMD EPYC).", "relaxation of the lowest candidates by B3LYP-D4 in C-PCM water, in PySCF, 5 runs (2 to 13 atoms): 12 to 264 s each on 4 vCPUs (AMD EPYC, Intel Xeon).", "search by a learned potential (OrbMol-v2) plus a model of solvation, 4 runs (2 to 10 atoms): 11 to 398 s each on 4 vCPUs (AMD EPYC).", "vibrations by B3LYP-D4 in C-PCM water, in PySCF, 4 runs (2 to 10 atoms): 7 to 180 s each on 4 vCPUs (AMD EPYC)."]}